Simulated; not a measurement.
{"formula": "LiBaCeTe3", "space_group": "Cmcm", "property": "orbital make-up of the electronic states", "method": {"name": "r²SCAN+rVV10, with Löwdin's projections of the states", "program": "our DFT code", "known_error": "In our tests on 61 crystals, our DFT code and VASP agreed within 0.05 eV on a centre and 1 point on a share nine times in ten, but another choice of orbitals often changes a share by 10 to 60% of itself, and typically moves a centre by 0.1 eV, or by 0.3 for an early metal's d and 0.7 for a metal's p."}, "notes": ["Our DFT code projects the states on free atoms' orbitals, made orthogonal by Löwdin's method, and our own script averages over energy, so counts and shares are approximate.", "A shell's centre is the mean energy of the middle 80% of its filled states, over all its element's atoms, and its marks are the means around their 10% and 90% points. Its count includes its share of the bonds, so a formally empty shell has one too.", "Energies are from the valence-band top, and states are counted down to −12 eV, or −17 for Ba 5p, Ce 5d, Te 5s and Te 5p. A shell may have gaps between its marks, so its centre is a mean and needn't be a level. Weight in a distant band can pull a mark far out, and the centre too.", "The shares of the highest filled and the lowest empty state are means over any states that are degenerate with them. Those within 0.3 eV can differ, since a flatter band nearby can outweigh that state.", "The rest of the states lies in shells that aren't named, such as most elements' outer s, or in no orbital, as between the atoms. Most metals' empty p shells aren't projected on, so their neighbours' counts and shares take in part of that weight.", "The empty d shell of Ba is projected on for the shares, and not for the counts.", "The d shells of Ba and Ce are wide enough to take in part of the neighbours' states, so their weight in the filled states can be too high.", "These states are calculated without spin–orbit coupling, which would split Ba 5p, Ce 4f and Te 5p.", "The remaining notes are on the crystal's structure and ground state.", "r²SCAN leaves the 4f electron of trivalent Ce at the Fermi level, which can make an insulator a metal. A partly filled 4f shell has several states in r²SCAN, and a calculation can end in one that is up to 0.1 eV per atom above the lowest.", "Beside the open 4f shell of trivalent Ce, Eu or Yb, the gap in r²SCAN+rVV10 usually opens at the 4f levels, and was 4 to 8 times too narrow in our tests on five oxides.", "r²SCAN+rVV10 can choose the wrong magnetic order, or give one to a crystal that really has none."], "structure": {"cell": {"a": 4.629, "b": 14.901, "c": 11.8}, "sites": [["Li", "4c", 0, 0.4724, 0.25], ["Ba", "4c", 0, 0.75, 0.25], ["Ce", "4a", 0, 0, 0], ["Te", "4c", 0, 0.0757, 0.25], ["Te", "8f", 0, 0.3604, 0.0641]], "relaxed_in": "r²SCAN+rVV10", "starting_structure": "a calculated one from the Open Quantum Materials Database"}, "values": {"filled_shells": {"Ba 5p": {"electrons_per_atom": 6.0, "centre_eV": -13.72, "lower_mark_eV": -13.8, "upper_mark_eV": -13.4}, "Ce 5d": {"electrons_per_atom": 1.9, "centre_eV": null, "lower_mark_eV": null, "upper_mark_eV": -1.6}, "Ce 4f": {"electrons_per_atom": 1.2, "centre_eV": -0.15, "lower_mark_eV": -1.5, "upper_mark_eV": 0.0}, "Te 5s": {"electrons_per_atom": 1.7, "centre_eV": -10.57, "lower_mark_eV": -11.0, "upper_mark_eV": -10.2}, "Te 5p": {"electrons_per_atom": 4.9, "centre_eV": -2.2, "lower_mark_eV": -3.3, "upper_mark_eV": -1.3}}, "shares_within_0.3_eV_of_the_valence_band_top_percent": {"Ce 4f": 99}, "shares_within_0.3_eV_of_the_conduction_band_bottom_percent": {"Ce 4f": 80, "Ce 5d": 10, "Ba 5d": 7, "Te 5p": 1, "the rest": 2}, "shares_of_the_highest_filled_state_percent": {"Ce 4f": 99}, "shares_of_the_lowest_empty_state_percent": {"Ce 5d": 52, "Ba 5d": 39, "Te 5p": 2, "the rest": 6}}, "ground_state": {"method": "r²SCAN+rVV10", "program": "our DFT code", "energy_above_hull_meV_per_atom": 0, "magnetic_order": "antiferromagnetic"}, "notes_on_the_results": {"notes": ["Part of Ce 5d lies far down, among the s bands, which pull its lower mark down to −9.3 eV, and can pull its centre too, which comes out at −3.02 eV, so neither is given as a value.", "The highest energy at which Ba 5p holds most of the states is −13.58 eV, and the next band begins 2.30 eV above that."]}, "run_times": {"this_property": ["Our DFT code, r²SCAN+rVV10 single point with density of states, 2 runs (24 atoms, 48 k-points, 280-point k-mesh for the density of states, spin-polarised): 3.4 to 3.6 min each on 16 vCPUs (AMD EPYC).", "Of these, the runs added for the analysis of the shells (methods run: r²SCAN+rVV10) used 57 vCPU-minutes.", "Of these, the runs added for the analysis of the band edges (methods run: r²SCAN+rVV10) used 54 vCPU-minutes.", "A calculation may also rest on runs that weren't added for it."]}}